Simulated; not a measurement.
{"formula": "Ba3NiNb2O9", "space_group": "P-3m1", "property": "Raman spectrum", "method": {"name": "harmonic modes at Γ, from force constants by displacements in r²SCAN+U, and Raman tensors by perturbation theory in PBEsol, with Placzek's formula for a powder's areas at 532 nm and 300 K, off resonance", "program": "The DFT code, with our own scripts for the modes, their symmetries and their areas", "known_error": "In our tests on 11 magnets with a gap, ten of them with a U, half of 62 measured Raman lines were met within 1.2%, and nine in ten within 3.8%."}, "notes": ["Strongest means of largest area. Widths aren't calculated, and a narrow line may stand taller.", "At third order the DFT code takes a magnet only in a GGA without a U, whose gap is usually far too narrow, and the response may then be several times too large. So the lines' areas, the permittivity and any longitudinal frequency are unsettled, and nothing that rests on them counts as a value.", "Only a few kinds of bond are examined in naming a mode's motion, so it may also stretch others.", "The magnetic order has less symmetry than the atoms, and the modes are averaged over its domains, so any splitting that it causes is left out.", "Scattering by magnons is left out.", "The remaining notes are on the crystal's structure and ground state.", "In our tests on oxides of divalent Mn or Ni, the gap in r²SCAN with a U was mostly too narrow, by up to 1.8 eV.", "r²SCAN+U can choose the wrong magnetic order, or give one to a crystal that really has none."], "caution": "Some of these results are doubtful; see the notes after them.", "structure": {"cell": {"a": 5.767, "c": 7.084}, "sites": [["Ba", "1a", 0, 0, 0], ["Ba", "2d", "1/3", "2/3", 0.3357], ["Ni", "1b", 0, 0, 0.5], ["Nb", "2d", "1/3", "2/3", 0.8214], ["O", "3e", 0.5, 0, 0], ["O", "6i", 0.1713, 0.8287, 0.6741]], "relaxed_in": "r²SCAN+U (U = 2.4 eV on Ni)", "starting_structure": "a calculated one from the Open Quantum Materials Database"}, "values": {"lines_allowed_by_symmetry": 9, "strongest_line_cm-1": null, "strongest_line_percent_of_area": null, "strongest_line_efficiency_1e-9_per_cm_per_sr": null, "total_efficiency_1e-9_per_cm_per_sr": null, "lines": [{"frequency_cm-1": 102, "symmetry": "Eg", "area_percent_of_strongest": null, "kinetic_energy_and_motion": "Ba 93%"}, {"frequency_cm-1": 105, "symmetry": "A1g", "area_percent_of_strongest": null, "kinetic_energy_and_motion": "Ba 94%"}, {"frequency_cm-1": 177, "symmetry": "Eg", "area_percent_of_strongest": null, "kinetic_energy_and_motion": "O 69%, Nb 25%"}, {"frequency_cm-1": 270, "symmetry": "A1g", "area_percent_of_strongest": null, "kinetic_energy_and_motion": "Nb 74%, O 20%"}, {"frequency_cm-1": 296, "symmetry": "Eg", "area_percent_of_strongest": null, "kinetic_energy_and_motion": "Nb 50%, O 49%"}, {"frequency_cm-1": 382, "symmetry": "Eg", "area_percent_of_strongest": null, "kinetic_energy_and_motion": "O 91%"}, {"frequency_cm-1": 433, "symmetry": "A1g", "area_percent_of_strongest": null, "kinetic_energy_and_motion": "O 85%"}, {"frequency_cm-1": 560, "symmetry": "Eg", "area_percent_of_strongest": null, "kinetic_energy_and_motion": "O 90%; stretches Nb–O"}, {"frequency_cm-1": 781, "symmetry": "A1g", "area_percent_of_strongest": null, "kinetic_energy_and_motion": "O 94%; stretches Nb–O"}], "optical_modes_by_where_symmetry_allows_them": {"Raman": "4A1g + 5Eg", "infrared": "7A2u + 9Eu", "neither Raman nor infrared": "2A1u + A2g"}, "mean_electronic_permittivity_in_PBEsol": null}, "ground_state": {"method": "r²SCAN+U", "program": "dft", "energy_above_hull_meV_per_atom": 0, "magnetic_order": "antiferromagnetic"}, "notes_on_the_results": {"notes": ["By the unsettled areas, the line of largest area, at 781 cm⁻¹ and of symmetry A1g, has an efficiency of 1062 × 10⁻⁹ per cm and steradian, and 70% of the area of all the lines. Together, they have 1513 × 10⁻⁹ per cm and steradian.", "In the vibration at 781 cm⁻¹, with the largest move of an atom taken as 0.1 Å, the first-order changes of length include −0.01 to +0.11 Å for Nb–O (1.93 to 2.09 Å long, and changing most at 1.93) and −0.10 Å for Ni–O (2.11 Å long).", "For the three strongest lines by the unsettled areas, the sites with at least 15% of the kinetic energy are: O2 (94%) in the A1g line at 781 cm⁻¹; Ba2 (94%) in the A1g line at 105 cm⁻¹; O2 (91%) in the Eg line at 382 cm⁻¹. An element's sites are numbered in the structure's order.", "With a least direct gap of only 1.43 eV in PBEsol, the Raman strengths are rough, and in our test a gap of 1.2 eV gave ZnO the wrong strongest line. They grow fast as a gap narrows, so any error in the gap shows in them, and a laser of 2.33 eV that is near the real gap, or above it, gives other strengths, by resonance.", "A separate calculation of its harmonic spectrum, by frozen waves, found no imaginary mode at its own wavevectors."]}, "run_times": {"this_property": ["r²SCAN+U finite-difference Γ-point phonons with their ground state (30 atoms, 24 k-points, spin-polarised): 9.4 min on 16 vCPUs (AMD EPYC).", "PBEsol single point (30 atoms, 24 k-points, spin-polarised): 17 s on 4 vCPUs (AMD EPYC).", "PBEsol single point (30 atoms, 96 k-points, spin-polarised): 18 s on 16 vCPUs (AMD EPYC).", "PBEsol DFPT Raman tensors and χ⁽²⁾ with their ground state (30 atoms, 48 k-points, 144-point k-mesh for the field's response in a reduced basis, spin-polarised): 52 min on 32 vCPUs (AMD EPYC).", "PBEsol single point with band energies, 2 runs (30 atoms, 96 k-points, spin-polarised): 28 s (bands at 26 k-points) and 39 s (bands at 74 k-points) on 16 vCPUs (AMD EPYC).", "Together these used 30 vCPU-hours."]}}